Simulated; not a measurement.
{"formula": "Mg5Pd6Zn", "space_group": "Immm", "property": "plasma frequency and Fermi velocity", "method": {"name": "r²SCAN", "program": "The DFT code and BoltzTraP2 26.3.1", "known_error": "In our tests on 28 metals, its plasma frequencies missed the measured ones by 13% in the median and were mostly too high, most of all in the magnets Fe and FeSn, at 1.7 and 2.6 times the measured."}, "notes": ["BoltzTraP2 interpolated the bands from 9786 irreducible k-points. The sums over the Fermi surface are at 300 K, without spin–orbit coupling. The plasma frequency is Drude's, unscreened. All electrons are taken to have one mean free path λ, which isn't calculated. Correlations that make electrons heavier are left out."], "structure": {"cell": {"a": 4.439, "b": 6.216, "c": 13.322}, "sites": [["Mg", "2a", 0, 0, 0], ["Mg", "4i", 0, 0, 0.3316], ["Mg", "4j", 0.5, 0, 0.1659], ["Pd", "4h", 0, 0.2423, 0.5], ["Pd", "8l", 0, 0.2542, 0.1639], ["Zn", "2d", 0.5, 0, 0.5]], "relaxed_in": "r²SCAN", "starting_structure": "a calculated one from the Alexandria database"}, "values": {"plasma_frequency_eV": 6.85, "rms_fermi_velocity_1e5_m_per_s": 8.44, "resistivity_times_mean_free_path_1e-16_ohm_m2": 9.27, "lowest_plasma_frequency_eV": 6.23, "highest_plasma_frequency_eV": 7.31, "resistivity_times_mean_free_path_along_best_axis_1e-16_ohm_m2": 8.52, "resistivity_times_mean_free_path_along_worst_axis_1e-16_ohm_m2": 10.3}, "ground_state": {"method": "r²SCAN", "program": "dft", "energy_above_hull_meV_per_atom": 5, "magnetic_order": "none"}, "notes_on_the_results": {"notes": ["The plasma frequency is 7.31 eV along a, 6.97 along c and 6.23 along b, with a root mean square of 6.85. On their own k-mesh, these sums have 0.39 states per eV and atom at the Fermi level.", "The resistivity times λ is 8.52 × 10⁻¹⁶ Ω m² along a, 9.12 along c and 10.3 along b, with a harmonic mean of 9.27."]}, "run_times": {"this_property": ["r²SCAN single point with band energies, 24 runs (12 atoms, 243 k-points): from 9 s (bands at 77 k-points) to 34 s (bands at 978 k-points) on 16 vCPUs (AMD EPYC), summing to 8.8 min.", "BoltzTraP2, band interpolation and Boltzmann transport, 4 runs (12 atoms, 8 bands): from 10 s (77 irreducible k-points) to 20 s (1,268 irreducible k-points) on 4 vCPUs (AMD EPYC), summing to 58 s.", "BoltzTraP2, band interpolation and Boltzmann transport, 2 runs (12 atoms, 8 bands): 1.7 min (3,306 irreducible k-points) and 9.1 min (9,786 irreducible k-points) on 32 vCPUs (AMD EPYC).", "Together these used 8.1 vCPU-hours."]}}